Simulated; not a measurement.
{"formula": "Cu2ZnGeSe2S2", "space_group": "Pmn2_1", "property": "point defect", "of": {"defect": "S vacancy", "site": ["S", "2a", 0, 0.3431, 0.1126]}, "method": {"name": "DD-RSH-CAM supercell at one k-point, with the atoms held where r²SCAN left them after a search in PBEsol, and corrected for its size", "program": "VASP 6.6.1, with our DFT code for the band gap and the permittivities, and pydefect 0.10.1 for the correction", "known_error": "Seven anion vacancies' levels were 0.2 eV from measured ones on average."}, "notes": ["The remaining notes are on the crystal's structure and ground state.", "r²SCAN puts Cu's and Ag's filled d levels too high, so such a compound's gap is typically 0.6 to 1.1 eV too narrow, and can close."], "caution": "Some of these results are doubtful; see the notes after them.", "structure": {"cell": {"a": 7.672, "b": 6.646, "c": 6.309}, "sites": [["Cu", "4b", 0.249, 0.1895, 0], ["Zn", "2a", 0, 0.3541, 0.485], ["Ge", "2a", 0, 0.6616, 0.9889], ["Se", "4b", 0.2479, 0.8385, 0.1195], ["S", "2a", 0, 0.3431, 0.1126], ["S", "2a", 0, 0.6768, 0.6288]], "relaxed_in": "r²SCAN", "starting_structure": "a calculated one from the Materials Project"}, "values": {"host_band_gap_eV": 1.99, "stable_charges": [0], "further_charges_may_be_stable": true, "transition_levels": []}, "ground_state": {"method": "r²SCAN", "program": "our DFT code", "energy_above_hull_meV_per_atom": 7, "magnetic_order": "none"}, "notes_on_the_results": {"notes": ["Charges from +2 to 0 were calculated, in a supercell of 64 atoms whose images lie 12.0 Å apart. There, at one mean-value k-point, away from Γ, VASP relaxed seven defect structures with PBEsol, and then, with r²SCAN, the best at each charge that the defect held. A relaxation stops, often at its first step in the second functional, once it is predicted to gain under 4 meV more in the first or 8 meV in the second, and that gain is counted. One that runs out of steps may have up to 50 meV left. The size correction (after Kumagai and Oba) uses a static permittivity of 10.4 to 11.2 by axis. Of two sites it is on the one that is lowest at a charge of +2, by 0.05 eV in PBEsol. Its other charges were started only there, and on another site its levels may differ.", "VASP then ran DD-RSH-CAM on one of the defect's structures and on the perfect cell, with the atoms held. Those are the states that were stable in r²SCAN or might become so, and the hybrid hasn't tested any other charge. The valence-band top is the perfect cell's highest level, moved by r²SCAN's step from its k-point to the true top, and the gap of 2.0 eV is DD-RSH-CAM's by our DFT code. DD-RSH-CAM's share of exact exchange falls from 100% at short range to 12% at long range, which is the inverse of the crystal's electronic permittivity, and is half way between at 0.4 Å. In our tests DD-RSH-CAM gives Cu₂O its measured gap, but makes those of CuCl, CuBr and CuI 0.5 to 0.8 eV too wide.", "The defect is neutral at every Fermi level, with no level found in the gap. No positive state was found to be stable in the gap. No negative state was found to be stable in the gap.", "Counting from the valence-band top, the study from r²SCAN's energies, in HSE06's gap of 1.5 eV, has no level in the gap.", "At a charge of 0, its nearest Ge (at first 2.26 Å away) moves about 0.5 Å inwards, its 2 nearest Cu (at first 2.28 Å away) move about 0.5 Å outwards, and its nearest Zn (at first 2.35 Å away) moves about 0.5 Å outwards.", "No run was made at a negative charge, since the search stops where PBEsol shows no level of the defect's own for more electrons, so such a state isn't ruled out.", "The remaining notes are on the crystal's structure and ground state.", "Learned potentials relaxed some other structures of this formula and put them higher, and DFT didn't calculate them, so one may still be lower."]}, "run_times": {"this_property": ["Our DFT code, r²SCAN DFPT permittivity and Born charges with their ground state (16 atoms, 120 k-points, further k-points of its own for the field's response): 2.3 min on 16 vCPUs (AMD EPYC).", "Our DFT code, RPA@r²SCAN dielectric matrix at one q-point with its ground state (16 atoms, 2 k-points, 1,342 empty bands, 150 eV screening cutoff): 44 s on 16 vCPUs (Intel Xeon).", "Our DFT code, DD-RSH-CAM single point (16 atoms, 54 k-points): 5.5 min on 16 vCPUs (Intel Xeon).", "Our DFT code, r²SCAN single point (16 atoms, 36 k-points): 24 s on 4 vCPUs (Intel Xeon Platinum 8488C).", "Our DFT code, HSE06 single point (16 atoms, 54 k-points): 2.1 min on 16 vCPUs (Intel Xeon).", "Our DFT code, r²SCAN single point with band energies (16 atoms, 64 k-points, bands at 4 k-points): 47 s on 4 vCPUs (Intel Xeon Platinum 8259CL).", "Our DFT code, r²SCAN DFPT Γ-point phonons, permittivity and Born charges with their ground state (16 atoms, 120 k-points, further k-points of its own for the field's response): 3.0 min on 16 vCPUs (AMD EPYC).", "pydefect, finite-size charge corrections, 4 runs: 2 to 3 s each on 4 vCPUs, summing to 9 s.", "Its runs, timed or not, include those on the perfect crystal, and the semilocal search for the defect's structures."]}}